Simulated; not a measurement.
{"series": "Guests put into the same voids of amorphous Hf₄₁Si₁₁N₄₈, in which only the guest changes", "guest": "W", "host": "amorphous Hf₄₁Si₁₁N₄₈", "what": "One extra W atom, put in turn into each cell's roomiest void and the roomiest that lies 4.5 Å or more from that, and the lowest way that was found out of the place in which it comes to rest. That can be the site of a host atom, which it has pushed away. These are single hops, often uphill or with neighbours moving too, and not a path across the film.", "method": "Plane-wave PAW DFT in our DFT code, in neutral cells at the host's own lattice, with a Gaussian smearing of 0.1 eV and no vibrational terms. r²SCAN relaxed the atoms to about 0.025 eV/Å, and ran climbing-image elastic bands to 0.06, at the one k-point (¼, ¼, ¼) and without the program's default test that a top has only one unstable direction. Its energies are single points with a search for lower electronic states, on a shifted 2×2×2 mesh, with a smooth cutoff centred on 510 eV, and are extrapolated to no smearing. PBEsol and RPBE have the same structures, scaled to the host's volume in that functional, with no relaxation or search of their own, so a very low barrier can come out negative. They start from r²SCAN's state, or for a foreign guest from V to Ni afresh, with a moment on it.", "search": "The learned potential PET-MAD-S 1.6 let the guest fall, up to six times, to any lower state that it found within 2 Å or behind a barrier under 0.3 eV. It then pulled it in up to 16 directions until it rested in a well 2 Å or more away, and relaxed up to six of those paths. r²SCAN ran up to four of the lowest. From r²SCAN's start, another learned potential then made bands to up to 32 points around the guest, and r²SCAN ran up to three of the lowest. Where r²SCAN met a lower start, both searches proposed again from there, for up to six rounds in all. r²SCAN's lowest band from the last start that moves the guest 1.8 Å or more is given, with any that ends in a well preferred.", "definitions": "The solution energy is the cell's with the guest, less the host's and that of an atom of the guest's element. Where the host relaxed to a lower state once the guest was taken out, that state is the reference (host_settled_by_eV). The barrier is the path's top over its start, and the top over the element is the sum of those two. Any settling of the glass along the path counts in its top and end. An element's reference is its crystal, relaxed in each functional: body-centred cubic W. A rate is (kT/h) exp(−barrier/kT), with that prefactor assumed, for a guest that is already at the start. It ignores the hop back, and so is no rate of diffusion. Neighbours lie within 0.45 Å of the sum of the two covalent radii. Charges and volumes are Bader's, and are null where the program warned of unstable basins at or beside the guest, and for Be, whose charges proved erratic. Moments are Hirshfeld's, and in a host that is otherwise no magnet a small one on the cell alone may be an artefact. atoms_near lists those within 3.6 Å of the guest, by their x, y and z from it in Å. band is at the one k-point, and gives each image's distance of the guest from its start in Å, and its energy in eV. Of the other bands, an unfinished one was usually stopped as too high, so its top is no saddle, and one to no well ends under 0.05 eV below its top. band's_warnings are the program's own codes. estimated_change_at_a_relaxed_volume_eV comes from the pressures and the bulk modulus, and isn't included in any value.", "lab_check": "This missed its check. It rests on three loose measurements of Cu's activation energy, with a mark of 25% on average. The last probably includes the energy of solution, and our mean top over the element is 58% under it. We found no value that we could use for amorphous Ta–N, Ta–Si–N, Ti–Si–N, W–N or a carbide. In 32 scored cases in metallic glasses the same barrier was on average 53% off, and too low in all. So these single hops' barriers and rates shouldn't be taken for those of long-range diffusion. No solution energy was checked.", "known_errors": "Sites differ, so in nitrides and carbides a case's mean solution energy has a standard error of about 0.24 eV (34% of its typical size), and its mean barrier one of 0.23 eV (18%). In other hosts those are 0.16 eV (26%) and 0.18 eV (16%). A missed path leaves a barrier too high, and a missed site leaves a solution energy too high and usually its barrier too low. A settling of the glass that no run exposed counts as binding, and leaves a solution energy too low. The later rounds of the search lowered the first round's top by over 0.1 eV in 161 of 791 voids. In 5% of hops the motion across the top is chiefly the host's, so the barrier of the guest's own step may differ. In 15 cases, a search twice as hard from another seed moved 90 solution energies by a mean of 0.24 eV (31% of their mean size): 22 down and 14 up by over 0.1 eV, and at worst by 2.0. It moved 88 barriers by a mean of 0.29 eV (22% of their mean size): 22 down and 24 up by over 0.1 eV, and at worst by 2.5. It moved those 15 cases' mean barriers by a mean of 0.16 eV (12% of their mean size). Going from the one k-point to the mesh moved 1309 barriers of voids and vacancies by a mean of 0.05 eV (5% of their mean size), and a 3×3×3 mesh then moved 16 voids' barriers by a mean of 0.02 eV (1% of their mean size). VASP's r²SCAN, on the same structures, differed from 23 barriers by a mean of 0.005 eV (0.5% of their mean size). The test of a top's order left 13 voids' barriers unchanged, 12 of them in metallic glasses. Three more, in trial cells of nitrides, gave no comparison, as the repeat found a lower start. No larger cell was tried.", "the_host": {"cells": "3 periodic cells with no surface, chosen from four or five for a low energy and no strong Bragg peak, though so small a cell can be partly ordered or demixed. Learned potentials quenched them from the melt (NEP89, under 1 GPa, at about 600 K/ps; PET-MAD-S 1.6 at about 300 K/ps), with springs to keep hot anions from pairing. The learned PET-MAD-S 1.6 annealed each briefly and kept whichever of 430 or more local disturbances, swaps of unlike atoms among them, lowered it, and r²SCAN relaxed it to about zero stress. Such a glass can still settle further, and a deposited film can be more porous, less pure or crystalline.", "atoms_in_a_cell": {"Hf": 46, "N": 54, "Si": 12}, "in_r²SCAN_without_spin": {"density_g_cm3": 9.89, "one_cell's_rough_bulk_modulus_GPa": 170, "states_at_the_Fermi_level_per_eV_and_atom": 0.15, "mean_Bader_charges_e": {"Hf": 2.19, "N": -1.85, "Si": -0.09}}}, "over_the_voids": {"solution_energy_eV": {"count": 6, "mean": {"r²SCAN": 2.0, "PBEsol": 1.38, "RPBE": 2.03}, "r²SCAN's_range": [1.06, 3.17], "r²SCAN's_standard_error": 0.29, "methods'_agreement_beyond_0.05_eV": {"on_each_member's_sign": {"agree": 6, "disagree": 0}, "on_each_pair's_order": {"agree": 14, "disagree": 1}}}, "barrier_eV": {"count": 6, "mean": {"r²SCAN": 1.48, "PBEsol": 1.53, "RPBE": 1.4}, "r²SCAN's_range": [0.62, 2.84], "r²SCAN's_standard_error": 0.31, "methods'_agreement_beyond_0.05_eV": {"on_each_member's_sign": {"agree": 6, "disagree": 0}, "on_each_pair's_order": {"agree": 13, "disagree": 0, "too_close_to_tell": 2}}}, "top_over_the_element_eV": {"count": 6, "mean": {"r²SCAN": 3.48, "PBEsol": 2.91, "RPBE": 3.43}, "r²SCAN's_range": [3.9], "r²SCAN's_standard_error": 0.18, "methods'_agreement_beyond_0.05_eV": {"on_each_member's_sign": {"agree": 6, "disagree": 0}, "on_each_pair's_order": {"agree": 10, "disagree": 3, "too_close_to_tell": 2}}}}, "voids": [{"cell": 1, "solution_energy_eV": {"r²SCAN": 2.0, "PBEsol": 1.36, "RPBE": 2.08}, "barrier_eV": {"r²SCAN": 1.65, "PBEsol": 1.69, "RPBE": 1.56}, "top_over_the_element_eV": {"r²SCAN": 3.65, "PBEsol": 3.05, "RPBE": 3.64}, "end_over_start_eV": {"r²SCAN": 1.32, "PBEsol": 1.4, "RPBE": 1.21}, "log10_of_the_hop's_rate_per_s": {"100 °C": {"r²SCAN": -9.4, "PBEsol": -9.9, "RPBE": -8.2, "spread": 1.7}, "400 °C": {"r²SCAN": 0.8, "PBEsol": 0.5, "RPBE": 1.4, "spread": 0.9}}, "in_r²SCAN": {"start's_distance_from_the_void_Å": 0.9, "at_the_start": {"neighbours": {"Hf": {"count": 7, "shortest_Å": 2.72, "mean_Å": 3.05}, "N": {"count": 4, "shortest_Å": 2.15, "mean_Å": 2.2}, "Si": {"count": 1, "shortest_Å": 2.49, "mean_Å": 2.49}}, "charge_e": 0.62, "volume_Å³": 18.0, "moment_μB": 0.0}, "host_atoms_displaced_over_1_Å_at_the_start": {}, "rise_in_the_cell's_pressure_on_insertion_GPa": -0.05, "estimated_change_at_a_relaxed_volume_eV": {"solution_energy": 0.0, "barrier": 0.0}, "at_the_top": {"neighbours": {"Hf": {"count": 8, "shortest_Å": 2.68, "mean_Å": 3.24}, "N": {"count": 4, "shortest_Å": 2.24, "mean_Å": 2.35}, "Si": {"count": 1, "shortest_Å": 2.5, "mean_Å": 2.5}}, "charge_e": 0.59, "volume_Å³": 18.9, "moment_μB": 0.0}, "moving_most_across_the_top": "the guest", "at_the_end": {"neighbours": {"Hf": {"count": 7, "shortest_Å": 2.73, "mean_Å": 3.1}, "N": {"count": 5, "shortest_Å": 2.23, "mean_Å": 2.44}, "Si": {"count": 1, "shortest_Å": 2.56, "mean_Å": 2.56}}, "charge_e": 0.66, "volume_Å³": 17.8, "moment_μB": 0.0}, "jump_Å": 2.21, "neighbours_left_behind": 6, "other_atoms_that_moved_over_1_Å": [], "band": [[0.0, 0.0], [0.3, 0.52], [0.9, 0.86], [1.2, 1.07], [1.6, 1.59], [2.2, 1.29], [2.3, 1.04], [2.2, 1.35]], "band's_warnings": ["neb_end_point"], "other_bands'_tops_eV": ["1.64", "1.74 (unfinished)", "1.75 (unfinished)", "1.85 (unfinished)", "1.85 (unfinished)"], "moved_with_spin": false, "rise_in_the_cell's_pressure_from_start_to_top_GPa": -0.24}}, {"cell": 1, "solution_energy_eV": {"r²SCAN": 1.74, "PBEsol": 1.11, "RPBE": 1.71}, "barrier_eV": {"r²SCAN": 1.34, "PBEsol": 1.53, "RPBE": 1.26}, "top_over_the_element_eV": {"r²SCAN": 3.08, "PBEsol": 2.64, "RPBE": 2.97}, "end_over_start_eV": {"r²SCAN": 1.09, "PBEsol": 1.38, "RPBE": 0.97}, "log10_of_the_hop's_rate_per_s": {"100 °C": {"r²SCAN": -5.2, "PBEsol": -7.8, "RPBE": -4.1, "spread": 3.7}, "400 °C": {"r²SCAN": 3.1, "PBEsol": 1.7, "RPBE": 3.8, "spread": 2.1}}, "in_r²SCAN": {"start's_distance_from_the_void_Å": 0.4, "at_the_start": {"neighbours": {"Hf": {"count": 8, "shortest_Å": 2.77, "mean_Å": 3.09}, "N": {"count": 5, "shortest_Å": 2.21, "mean_Å": 2.29}, "Si": {"count": 1, "shortest_Å": 2.44, "mean_Å": 2.44}}, "charge_e": 0.9, "volume_Å³": 14.9, "moment_μB": 0.0}, "host_atoms_displaced_over_1_Å_at_the_start": {}, "rise_in_the_cell's_pressure_on_insertion_GPa": 0.55, "estimated_change_at_a_relaxed_volume_eV": {"solution_energy": -0.01, "barrier": -0.04}, "at_the_top": {"neighbours": {"Hf": {"count": 8, "shortest_Å": 2.82, "mean_Å": 3.12}, "N": {"count": 4, "shortest_Å": 2.05, "mean_Å": 2.26}, "Si": {"count": 1, "shortest_Å": 2.44, "mean_Å": 2.44}}, "charge_e": 0.96, "volume_Å³": 15.7, "moment_μB": 0.0, "atoms_near": "N 0.92 0.48 1.77; N -0.33 -1.99 -0.72; N -1.88 0.55 -1.33; Si 1.50 1.52 -1.19; N -1.96 -0.60 1.39; Hf 1.78 -2.18 -0.15; N -1.43 2.53 0.54; Hf 0.54 2.68 1.17; Hf -0.93 2.36 -1.64; Hf -2.18 -1.45 -1.63; Hf 2.97 0.81 0.85; Hf -1.11 -2.89 1.10; Hf -0.57 0.16 3.23; Hf -3.08 1.17 0.50; N 0.67 -2.52 2.18"}, "moving_most_across_the_top": "the guest", "at_the_end": {"neighbours": {"Hf": {"count": 7, "shortest_Å": 2.58, "mean_Å": 3.05}, "N": {"count": 3, "shortest_Å": 2.25, "mean_Å": 2.29}, "Si": {"count": 3, "shortest_Å": 2.51, "mean_Å": 2.63}}, "charge_e": 0.33, "volume_Å³": 16.8, "moment_μB": 0.0}, "jump_Å": 3.35, "neighbours_left_behind": 10, "other_atoms_that_moved_over_1_Å": [], "band": [[0.0, 0.0], [0.6, 1.28], [1.2, 1.11], [1.7, 0.41], [1.8, 0.56], [1.9, 0.65], [1.9, 0.55], [2.3, 0.42], [2.5, 0.43], [3.0, 1.03], [3.4, 0.99]], "band's_warnings": ["neb_end_point"], "other_bands'_tops_eV": ["1.28", "1.33", "1.98 (unfinished)", "2.08 (unfinished)"], "moved_with_spin": false, "rise_in_the_cell's_pressure_from_start_to_top_GPa": 0.67}}, {"cell": 2, "solution_energy_eV": {"r²SCAN": 2.29, "PBEsol": 1.58, "RPBE": 2.29}, "barrier_eV": {"r²SCAN": 1.37, "PBEsol": 1.68, "RPBE": 1.34}, "top_over_the_element_eV": {"r²SCAN": 3.66, "PBEsol": 3.26, "RPBE": 3.62}, "end_over_start_eV": {"r²SCAN": 1.06, "PBEsol": 1.52}, "log10_of_the_hop's_rate_per_s": {"100 °C": {"r²SCAN": -5.6, "PBEsol": -9.9, "RPBE": -5.2, "spread": 4.7}, "400 °C": {"r²SCAN": 2.9, "PBEsol": 0.5, "RPBE": 3.1, "spread": 2.6}}, "in_r²SCAN": {"start's_distance_from_the_void_Å": 0.5, "at_the_start": {"neighbours": {"Hf": {"count": 9, "shortest_Å": 2.71, "mean_Å": 3.13}, "N": {"count": 4, "shortest_Å": 2.04, "mean_Å": 2.2}}, "charge_e": 0.49, "volume_Å³": 20.1, "moment_μB": 0.0}, "host_atoms_displaced_over_1_Å_at_the_start": {}, "rise_in_the_cell's_pressure_on_insertion_GPa": 0.36, "estimated_change_at_a_relaxed_volume_eV": {"solution_energy": 0.0, "barrier": -0.02}, "at_the_top": {"neighbours": {"Hf": {"count": 7, "shortest_Å": 2.67, "mean_Å": 3.02}, "N": {"count": 4, "shortest_Å": 1.88, "mean_Å": 2.12}}, "charge_e": 0.56, "volume_Å³": 20.5, "moment_μB": 0.0}, "moving_most_across_the_top": "N, 1.9 Å from the guest", "at_the_end": {"neighbours": {"Hf": {"count": 7, "shortest_Å": 2.61, "mean_Å": 3.0}, "N": {"count": 4, "shortest_Å": 1.92, "mean_Å": 2.13}}, "charge_e": 0.51, "volume_Å³": 20.3, "moment_μB": 0.0}, "jump_Å": 1.8, "neighbours_left_behind": 6, "other_atoms_that_moved_over_1_Å": [], "band": [[0.0, 0.0], [0.2, 0.58], [0.4, 1.13], [0.7, 0.85], [1.2, 0.63], [1.6, 0.89], [1.8, 1.4], [1.8, 1.07]], "other_bands'_tops_eV": ["2.11", "1.78 (unfinished)", "1.80 (unfinished)", "2.44 (unfinished)"], "moved_with_spin": false, "rise_in_the_cell's_pressure_from_start_to_top_GPa": 0.54}}, {"cell": 2, "solution_energy_eV": {"r²SCAN": 3.17, "PBEsol": 2.53, "RPBE": 3.0}, "barrier_eV": {"r²SCAN": 0.62, "PBEsol": 0.68, "RPBE": 0.85}, "top_over_the_element_eV": {"r²SCAN": 3.79, "PBEsol": 3.22, "RPBE": 3.84}, "end_over_start_eV": {"r²SCAN": 0.27, "PBEsol": 0.25, "RPBE": 0.49}, "log10_of_the_hop's_rate_per_s": {"100 °C": {"r²SCAN": 4.5, "PBEsol": 3.7, "RPBE": 1.5, "spread": 3.0}, "400 °C": {"r²SCAN": 8.5, "PBEsol": 8.0, "RPBE": 6.8, "spread": 1.7}}, "in_r²SCAN": {"start's_distance_from_the_void_Å": 1.7, "at_the_start": {"neighbours": {"Hf": {"count": 7, "shortest_Å": 2.74, "mean_Å": 3.11}, "N": {"count": 4, "shortest_Å": 2.03, "mean_Å": 2.15}, "Si": {"count": 2, "shortest_Å": 2.66, "mean_Å": 2.73}}, "charge_e": 0.73, "volume_Å³": 16.3, "moment_μB": 0.0, "atoms_near": "N 0.77 1.25 -1.40; N 0.52 -1.21 1.67; N -1.71 -0.44 -1.22; N 1.03 -1.30 -1.62; Si 0.49 0.04 -2.61; Hf -2.45 1.24 -0.09; Si -0.08 2.30 1.59; Hf 1.75 -2.27 0.20; Hf 2.73 0.43 -0.92; Hf -1.19 -0.25 2.70; Hf 2.01 0.35 2.24; N -3.00 0.01 1.56; N 0.46 1.45 3.07; Hf 0.12 3.27 -1.18; N -1.85 2.34 -1.94"}, "host_atoms_displaced_over_1_Å_at_the_start": {}, "rise_in_the_cell's_pressure_on_insertion_GPa": 1.07, "estimated_change_at_a_relaxed_volume_eV": {"solution_energy": -0.03, "barrier": 0.03}, "at_the_top": {"neighbours": {"Hf": {"count": 7, "shortest_Å": 2.72, "mean_Å": 3.01}, "N": {"count": 5, "shortest_Å": 2.17, "mean_Å": 2.41}, "Si": {"count": 1, "shortest_Å": 3.02, "mean_Å": 3.02}}, "charge_e": 0.28, "volume_Å³": 20.5, "moment_μB": 0.0}, "moving_most_across_the_top": "the guest", "at_the_end": {"neighbours": {"Hf": {"count": 8, "shortest_Å": 2.65, "mean_Å": 3.0}, "N": {"count": 5, "shortest_Å": 2.12, "mean_Å": 2.35}}, "charge_e": 0.25, "volume_Å³": 19.4, "moment_μB": 0.0}, "jump_Å": 2.38, "neighbours_left_behind": 7, "other_atoms_that_moved_over_1_Å": [], "band": [[0.0, 0.0], [0.1, -0.01], [0.5, 0.1], [0.6, 0.26], [0.8, 0.38], [1.1, 0.25], [1.5, 0.16], [1.9, 0.69], [2.2, 0.65], [2.4, 0.46]], "band's_warnings": ["neb_end_point"], "other_bands'_tops_eV": ["0.69", "1.02 (unfinished)", "1.20 (unfinished)", "1.22 (unfinished)", "1.42 (unfinished)"], "moved_with_spin": false, "rise_in_the_cell's_pressure_from_start_to_top_GPa": -0.81}}, {"cell": 3, "barrier_eV": {"PBEsol": 1.3, "RPBE": 0.91}, "end_over_start_eV": {"PBEsol": 0.76, "RPBE": 0.64}, "log10_of_the_hop's_rate_per_s": {"100 °C": {"r²SCAN": -1.7, "PBEsol": -4.7, "RPBE": 0.5, "spread": 5.2}, "400 °C": {"r²SCAN": 5.0, "PBEsol": 3.4, "RPBE": 6.3, "spread": 2.9}}, "in_r²SCAN": {"start's_distance_from_the_void_Å": 0.5, "at_the_start": {"neighbours": {"Hf": {"count": 8, "shortest_Å": 2.78, "mean_Å": 3.09}, "N": {"count": 4, "shortest_Å": 2.1, "mean_Å": 2.21}, "Si": {"count": 1, "shortest_Å": 2.56, "mean_Å": 2.56}}, "charge_e": 0.36, "volume_Å³": 18.8, "moment_μB": 0.0, "cell's_moment_μB": 0.2}, "host_atoms_displaced_over_1_Å_at_the_start": {}, "rise_in_the_cell's_pressure_on_insertion_GPa": -0.61, "estimated_change_at_a_relaxed_volume_eV": {"solution_energy": -0.01, "barrier": -0.07}, "at_the_top": {"neighbours": {"Hf": {"count": 7, "shortest_Å": 2.75, "mean_Å": 3.07}, "N": {"count": 3, "shortest_Å": 1.96, "mean_Å": 2.15}, "Si": {"count": 1, "shortest_Å": 2.41, "mean_Å": 2.41}}, "charge_e": 0.42, "volume_Å³": 18.9, "moment_μB": 0.2, "cell's_moment_μB": 0.4}, "moving_most_across_the_top": "the guest", "at_the_end": {"neighbours": {"Hf": {"count": 7, "shortest_Å": 2.83, "mean_Å": 3.04}, "N": {"count": 4, "shortest_Å": 2.01, "mean_Å": 2.17}, "Si": {"count": 1, "shortest_Å": 2.58, "mean_Å": 2.58}}, "charge_e": 0.98, "volume_Å³": 16.4, "moment_μB": 0.0}, "jump_Å": 2.1, "neighbours_left_behind": 6, "other_atoms_that_moved_over_1_Å": ["Hf 1.6", "N 1.4"], "band": [[0.0, 0.0], [0.1, 0.08], [0.4, 0.23], [0.7, 0.67], [0.9, 0.79], [1.0, 0.99], [1.3, 1.12], [1.8, 0.67], [1.8, 0.76], [2.1, 0.97], [2.1, 0.83]], "band's_warnings": ["neb_end_point"], "other_bands'_tops_eV": ["2.14", "2.14 (unfinished)"], "proposed_paths_that_gave_no_band": 1, "moved_with_spin": false, "rise_in_the_cell's_pressure_from_start_to_top_GPa": 2.4}}, {"cell": 3, "solution_energy_eV": {"r²SCAN": 1.06, "PBEsol": 0.67, "RPBE": 1.25}, "barrier_eV": {"r²SCAN": 2.84, "PBEsol": 2.3, "RPBE": 2.49}, "top_over_the_element_eV": {"r²SCAN": 3.9, "PBEsol": 2.97, "RPBE": 3.74}, "end_over_start_eV": {"r²SCAN": 2.41, "PBEsol": 1.78, "RPBE": 2.14}, "log10_of_the_hop's_rate_per_s": {"100 °C": {"r²SCAN": -25.5, "PBEsol": -18.2, "RPBE": -20.7, "spread": 7.3}, "400 °C": {"r²SCAN": -8.1, "PBEsol": -4.1, "RPBE": -5.5, "spread": 4.0}}, "in_r²SCAN": {"start's_distance_from_the_void_Å": 1.7, "at_the_start": {"neighbours": {"Hf": {"count": 6, "shortest_Å": 2.73, "mean_Å": 3.04}, "N": {"count": 2, "shortest_Å": 2.07, "mean_Å": 2.23}, "Si": {"count": 2, "shortest_Å": 2.46, "mean_Å": 2.47}}, "charge_e": -0.11, "volume_Å³": 21.0, "moment_μB": 0.0}, "host_atoms_displaced_over_1_Å_at_the_start": {"Hf": 1, "N": 1, "Si": 1}, "rise_in_the_cell's_pressure_on_insertion_GPa": 0.03, "estimated_change_at_a_relaxed_volume_eV": {"solution_energy": 0.0, "barrier": 0.0}, "at_the_top": {"neighbours": {"Hf": {"count": 7, "shortest_Å": 2.79, "mean_Å": 2.98}, "N": {"count": 3, "shortest_Å": 1.98, "mean_Å": 2.09}, "Si": {"count": 1, "shortest_Å": 2.56, "mean_Å": 2.56}}, "charge_e": 0.58, "volume_Å³": 16.6, "moment_μB": 0.0}, "moving_most_across_the_top": "the guest", "at_the_end": {"neighbours": {"Hf": {"count": 7, "shortest_Å": 2.66, "mean_Å": 2.96}, "N": {"count": 4, "shortest_Å": 2.05, "mean_Å": 2.2}, "Si": {"count": 1, "shortest_Å": 2.53, "mean_Å": 2.53}}, "charge_e": 0.61, "volume_Å³": 15.9, "moment_μB": 0.0}, "jump_Å": 2.37, "neighbours_left_behind": 4, "other_atoms_that_moved_over_1_Å": [], "band": [[0.0, 0.0], [0.1, 0.33], [0.4, 1.19], [0.9, 1.5], [1.4, 2.04], [2.0, 2.81], [2.4, 2.36]], "other_bands'_tops_eV": ["2.82", "3.36 (unfinished)", "4.51 (unfinished)", "4.65 (unfinished)"], "moved_with_spin": false, "rise_in_the_cell's_pressure_from_start_to_top_GPa": 0.34}}], "run_times": ["a search for paths on the learned potential PET-MAD-S 1.6 (113 atoms): 2,335 s on 16 vCPUs (AMD EPYC).", "r²SCAN relaxations and elastic bands in our DFT code, for a guest in a void, 14 runs (113 atoms): 62 to 152 s each on one H100.", "searches for saddles and their ends with a learned potential, and not DFT, 7 runs (113 atoms): 79 to 216 s each on one shared H100.", "searches for lower electronic states, and single points in r²SCAN, PBEsol and RPBE, in our DFT code, 9 runs (112 to 113 atoms): 42 to 192 s each on one H100.", "a search for paths on the learned potential PET-MAD-S 1.6 (113 atoms): 2,636 s on 4 vCPUs (AMD EPYC).", "r²SCAN relaxation of an element's crystal in our DFT code (1 atoms): 9 s on 8 vCPUs (AMD EPYC).", "PBEsol relaxation of an element's crystal in our DFT code (1 atoms): 7 s on 8 vCPUs (AMD EPYC).", "RPBE relaxation of an element's crystal in our DFT code (1 atoms): 8 s on 8 vCPUs (AMD EPYC)."]}